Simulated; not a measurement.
{"formula": "TiZn2Al", "space_group": "P4/mmm", "property": "relaxed structure and formation energy", "method": {"name": "r²SCAN", "program": "dft", "known_error": "On alloys and other crystals with few anions or none in our tests, it missed measured formation enthalpies by 0.05 eV per atom and volumes by 1.5% on average. Its competing phases and elements may have used one too. Put on one zero, their energies agreed within 0.13 meV per atom in nine of ten, but about one magnetic run in fifty ended in another state."}, "notes": ["A learned potential took the relaxation's first steps, and DFT finished it. No distortion of lower symmetry was looked for, except any that an order of spins or orbitals brings, so the crystal may be unstable against one.", "The hull is built from a list of measured and predicted phases of these elements, in the same method. Most of those were relaxed by a learned potential and then loosely by DFT, which in a few left the potential's cell as it was.", "In our tests the cohesive energies of 22 transition metals missed by 0.4 eV per atom on average, and a compound carries its elements' errors in proportion.", "The states at the Fermi level are averaged over about 0.1 eV.", "The formation energy is relative to ω-Ti (lower in r²SCAN than its usual form), hcp Zn and fcc Al.", "Our list of phases has no other structure of this formula, so none was compared."], "structure": {"cell": {"a": 3.869, "c": 3.941}, "sites": [["Ti", "1a", 0, 0, 0], ["Zn", "2e", 0, 0.5, 0.5], ["Al", "1c", 0.5, 0.5, 0]], "relaxed_in": "r²SCAN", "before_relaxation": {"source": "a calculated one from the Alexandria database", "space_group": "P4/mmm", "cell": {"a": 3.906, "c": 3.969}, "sites": [["Ti", "1a", 0, 0, 0], ["Zn", "2e", 0, 0.5, 0.5], ["Al", "1c", 0.5, 0.5, 0]]}}, "values": {"formation_energy_eV_per_atom": -0.357, "energy_above_hull_meV_per_atom": 0, "cohesive_energy_eV_per_atom": 3.16, "band_gap_eV": 0.0, "states_at_fermi_level_per_eV_per_atom": 0.35, "unenhanced_sommerfeld_coefficient_mJ_per_K2_per_mol_of_atoms": 0.83, "density_g_per_cm3": 5.79, "volume_Å3_per_atom": 14.75, "magnetic_order": "none", "dimensions_of_bonding": 3, "is_polar": false, "nearest_neighbours_Å": {"Ti–Al": 2.74, "Zn–Zn": 2.74}, "neighbours": {"Ti": "4 Al at 2.74 Å and 8 Zn at 2.76 Å [cuboctahedron]", "Zn": "4 Zn at 2.74 Å, 4 Ti at 2.76 Å and 4 Al at 2.76 Å [cuboctahedron]", "Al": "4 Ti at 2.74 Å and 8 Zn at 2.76 Å [cuboctahedron]"}, "shortest_distances_of_other_pairs_Å": {"Ti–Ti": 3.87, "Al–Al": 3.87}, "lowest_mixture_of_other_formulas": [{"formula": "Ti2Zn5Al", "space_group": "Pbam", "share_of_atoms": 0.5, "formation_energy_eV_per_atom": -0.291, "structure_is_by_analogy": true}, {"formula": "Ti2Zn3Al3", "space_group": "Pmmm", "share_of_atoms": 0.5, "formation_energy_eV_per_atom": -0.397, "structure_is_from": "OQMD"}], "energy_above_that_mixture_meV_per_atom": -13}, "notes_on_the_results": {"notes": ["The relaxed crystal is itself among the listed phases, one from Alexandria.", "No lower state came from starting with parallel or opposed spins."]}, "run_times": {"relaxation_and_ground_state": ["The learned potential PET-MAD, first guess at the structure, which DFT may not use (4 atoms): 12 s on 4 vCPUs (Intel Xeon).", "r²SCAN single point, 11 runs: from 5 s (4 atoms, 150 k-points, spin-polarised) to 14 s (8 atoms, 384 k-points, spin-polarised, light settings) on 4 vCPUs (AMD EPYC), summing to 90 s.", "r²SCAN relaxation (4 atoms, 600 k-points, 4 steps): 12 s on 4 vCPUs (AMD EPYC).", "r²SCAN relaxation (4 atoms, 3,456 k-points, 4 steps): 11 s on 16 vCPUs (AMD EPYC).", "r²SCAN single point with band energies (4 atoms, 686 k-points, bands at 333 k-points): 11 s on 4 vCPUs (AMD EPYC).", "Together these used 11 vCPU-minutes."]}}